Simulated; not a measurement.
{"formula": "AgZnNiF6", "space_group": "C2/c", "property": "phonon spectrum", "method": {"name": "harmonic phonons by finite displacements in r²SCAN+U", "program": "The DFT code for the forces and phonopy 4.13 for the interpolation, with our own scripts for the force constants and sums", "known_error": "In our tests of r²SCAN on magnetic insulators, mostly with a U, the highest optical frequency at Γ, without any longitudinal shift, was typically 1% from the measured one and at worst 35% (17 crystals), and the entropy, which lacks the spins' part, up to 22% too low (4)."}, "notes": ["The force constants are from frozen waves at 14 distinct wavevectors, on a superlattice that is at least 19 Å across.", "The LO–TO splitting is from Born charges and ε∞ found by perturbation theory with PBEsol+U, on the crystal as relaxed in PBEsol+U, with a U of 5 eV on Ag and 6.2 eV on Ni, so the longitudinal modes and the highest frequency are less sure than the rest.", "The optical frequencies at Γ are without the shift of the longitudinal modes.", "The sums over the modes are given whether or not the crystal survives to each temperature, and leave out anharmonicity, thermal expansion and the spins' part.", "The forces are those of its calculated ferrimagnetic order at 0 K.", "An instability between the calculated wavevectors could be missed, as could a weak one to a uniform strain.", "The Debye temperature is that of a Debye spectrum with the same mean frequency, and can lie far from the usual one, which rests on the sound waves.", "The dispersion's lines are in the reciprocal axes of the conventional cell, and run from Γ up to the wave that doubles the primitive cell. A point with * is interpolated, which is least sure for the lowest branches, and can make a real mode imaginary. At ζ = 0 the longitudinal modes have their shift for that direction.", "Wavevectors q are in the reciprocal axes of the conventional cell. After ≡ comes the shortest equivalent one.", "The remaining notes are on the crystal's structure and ground state.", "r²SCAN+U can choose the wrong magnetic order, or give one to a crystal that really has none."], "caution": "The crystal's structure or ground state is in some doubt; see the notes after the results.", "structure": {"cell": {"a": 5.152, "b": 9.213, "c": 9.528, "beta": 91.56}, "sites": [["Ag", "4a", 0, 0, 0], ["Zn", "4e", 0, 0.3167, 0.25], ["Ni", "4e", 0, 0.6482, 0.25], ["F", "8f", 0.1596, 0.4864, 0.363], ["F", "8f", 0.1832, 0.1534, 0.3682], ["F", "8f", 0.1872, 0.2013, 0.8585]], "relaxed_in": "r²SCAN+U (U = 2.4 eV on Ni)", "starting_structure": "a calculated one from the Alexandria database"}, "values": {"has_imaginary_modes": false, "highest_frequency_cm-1": 492, "optical_frequencies_at_gamma_cm-1": [74, 81, 94, 104, 106, 117, 121, 125, 130, 138, 142, 148, 154, 170, 175, 193, 197, 201, 206, 216, 221, 223, 231, 238, 240, 241, 246, 253, 270, 275, 290, 302, 317, 319, 323, 330, 331, 364, 380, 387, 399, 402, 407, 411, 419, 437, 440, 454, 455, 461, 476], "highest_longitudinal_frequency_at_gamma_cm-1": 492, "frequencies_at_zone_boundary_cm-1": {"q = (0, 0, 1/2)": [38, 38, 46, 46, 70, 70, 118, 118, 125, 125, 133, 133, 137, 137, 147, 147, 170, 170, 196, 196, 202, 202, 218, 218, 229, 229, 238, 238, 251, 251, 267, 267, 274, 274, 307, 307, 325, 325, 328, 328, 373, 373, 397, 397, 408, 408, 427, 427, 446, 446, 458, 458, 474, 474], "q = (1, 0, 0) ≡ (0, 1, 0)": [54, 56, 74, 86, 94, 94, 98, 100, 103, 116, 121, 139, 141, 144, 146, 149, 166, 173, 174, 182, 198, 199, 206, 221, 223, 230, 231, 248, 256, 262, 267, 275, 290, 291, 294, 316, 332, 338, 339, 351, 355, 362, 395, 405, 411, 416, 423, 424, 436, 455, 458, 459, 459, 461], "q = (1/2, 1/2, 0)": [60, 64, 75, 86, 90, 96, 98, 103, 104, 111, 126, 138, 142, 143, 155, 156, 157, 172, 172, 178, 180, 193, 209, 213, 219, 225, 236, 238, 250, 261, 271, 274, 281, 299, 304, 314, 315, 330, 332, 360, 374, 384, 385, 399, 405, 417, 433, 434, 441, 444, 447, 453, 464, 472], "q = (1/2, 1/2, 1/2)": [66, 72, 78, 79, 85, 91, 92, 98, 114, 118, 128, 133, 136, 147, 147, 153, 166, 169, 178, 181, 183, 190, 211, 211, 216, 226, 238, 244, 258, 260, 267, 268, 286, 287, 309, 311, 324, 325, 342, 347, 376, 379, 386, 391, 418, 419, 428, 436, 439, 450, 450, 455, 460, 466], "q = (1, 0, 1/2) ≡ (0, 1, 1/2)": [67, 67, 77, 77, 84, 84, 98, 98, 115, 115, 128, 128, 140, 140, 150, 150, 163, 163, 183, 183, 200, 200, 218, 218, 226, 226, 245, 245, 253, 253, 277, 277, 284, 284, 297, 297, 332, 332, 350, 350, 368, 368, 398, 398, 404, 404, 431, 431, 445, 445, 455, 455, 462, 462]}, "dispersion_cm-1": {"(ζ, 0, 0)": {"ζ = 0": [0, 0, 0, 74, 81, 94, 104, 106, 120, 121, 125, 131, 139, 142, 148, 154, 170, 175, 193, 197, 206, 208, 216, 221, 223, 232, 238, 239, 241, 246, 253, 270, 275, 290, 302, 319, 321, 323, 330, 331, 374, 380, 387, 399, 402, 407, 419, 437, 440, 454, 454, 461, 476, 489], "ζ = 1/2": [67, 72, 76, 88, 88, 91, 96, 100, 107, 107, 117, 134, 139, 144, 151, 165, 168, 169, 172, 176, 185, 192, 208, 211, 222, 229, 233, 244, 245, 263, 272, 273, 277, 289, 309, 311, 325, 325, 333, 356, 379, 389, 392, 392, 402, 416, 431, 432, 439, 443, 448, 458, 463, 473], "ζ = 1": [54, 56, 74, 86, 94, 94, 98, 100, 103, 116, 121, 139, 141, 144, 146, 149, 166, 173, 174, 182, 198, 199, 206, 221, 223, 230, 231, 248, 256, 262, 267, 275, 290, 291, 294, 316, 332, 338, 339, 351, 355, 362, 395, 405, 411, 416, 423, 424, 436, 455, 458, 459, 459, 461]}, "(0, ζ, 0)": {"ζ = 0": [0, 0, 0, 74, 81, 94, 104, 106, 117, 121, 128, 130, 138, 142, 148, 154, 170, 179, 193, 201, 206, 215, 218, 221, 223, 231, 239, 241, 242, 246, 253, 270, 278, 290, 302, 317, 319, 323, 330, 337, 364, 387, 399, 402, 404, 411, 419, 437, 439, 453, 454, 455, 461, 480], "ζ = 1/2": [36, 48, 65, 80, 83, 84, 104, 107, 111, 115, 126, 127, 140, 143, 151, 151, 158, 169, 195, 196, 211, 211, 213, 216, 224, 226, 233, 241, 245, 256, 263, 278, 281, 289, 302, 319, 322, 329, 333, 337, 361, 379, 399, 400, 413, 414, 420, 431, 437, 447, 453, 458, 463, 473], "ζ = 1": [54, 56, 74, 86, 94, 94, 98, 100, 103, 116, 121, 139, 141, 144, 146, 149, 166, 173, 174, 182, 198, 199, 206, 221, 223, 230, 231, 248, 256, 262, 267, 275, 290, 291, 294, 316, 332, 338, 339, 351, 355, 362, 395, 405, 411, 416, 423, 424, 436, 455, 458, 459, 459, 461]}, "(0, 0, ζ)": {"ζ = 0": [0, 0, 0, 74, 81, 96, 104, 106, 121, 125, 126, 130, 140, 142, 148, 154, 171, 175, 193, 197, 201, 206, 216, 221, 223, 231, 238, 239, 241, 248, 253, 270, 275, 292, 302, 319, 320, 323, 330, 331, 366, 380, 387, 399, 407, 411, 419, 437, 440, 454, 454, 461, 476, 480], "ζ = 1/4*": [21, 21, 34, 63, 67, 94, 108, 113, 121, 127, 128, 131, 139, 142, 145, 152, 170, 172, 194, 199, 199, 205, 216, 221, 224, 231, 237, 240, 247, 249, 254, 270, 274, 287, 303, 313, 322, 324, 329, 330, 369, 378, 391, 399, 407, 410, 421, 434, 443, 450, 457, 460, 475, 478], "ζ = 1/2": [38, 38, 46, 46, 70, 70, 118, 118, 125, 125, 133, 133, 137, 137, 147, 147, 170, 170, 196, 196, 202, 202, 218, 218, 229, 229, 238, 238, 251, 251, 267, 267, 274, 274, 307, 307, 325, 325, 328, 328, 373, 373, 397, 397, 408, 408, 427, 427, 446, 446, 458, 458, 474, 474]}}, "density_of_states": {"bin_width_cm-1": 25, "percent_of_modes": [0, 1, 4, 7, 7, 7, 7, 5, 7, 7, 6, 4, 5, 5, 3, 4, 6, 6, 7, 0]}, "mean_frequency_cm-1": 253, "mean_frequency_by_element_cm-1": {"Ag": 144, "Zn": 187, "Ni": 240, "F": 285}, "debye_temperature_of_the_mean_frequency_K": 486, "widest_gap_cm-1": 0, "zero_point_energy_meV_per_atom": 47.1, "vibrational_free_energy_meV_per_atom": {"50 K": 47, "100 K": 44, "200 K": 31, "298 K": 9, "600 K": -98, "1000 K": -299}, "vibrational_entropy_J_per_K_mol_atoms": {"50 K": 2.1, "100 K": 7.2, "200 K": 17.5, "298 K": 25.6, "600 K": 41.7, "1000 K": 54.2}, "isochoric_heat_capacity_J_per_K_mol_atoms": {"50 K": 4.4, "100 K": 10.9, "200 K": 18.6, "298 K": 21.6, "600 K": 24.0, "1000 K": 24.6}, "isochoric_specific_heat_at_298_K_J_per_g_K": 0.562, "mean_on_site_force_constant_N_per_m": {"Ag": 181, "Zn": 182, "Ni": 253, "F": 107}, "rms_displacement_along_one_axis_at_298_K_Å": {"Ag": 0.089, "Zn": 0.098, "Ni": 0.091, "F": 0.116}, "rms_displacement_along_one_axis_at_0_K_Å": {"Ag": 0.038, "Zn": 0.044, "Ni": 0.042, "F": 0.064}, "rms_displacement_by_axis_at_298_K_Å": {"Ag": {"a": 0.087, "b": 0.096, "c": 0.085}, "Zn": {"a": 0.09, "b": 0.091, "c": 0.112}, "Ni": {"a": 0.084, "b": 0.087, "c": 0.1}, "F": {"a": 0.111, "b": 0.115, "c": 0.123}}}, "ground_state": {"method": "r²SCAN+U", "program": "dft", "energy_above_hull_meV_per_atom": 32, "magnetic_order": "ferrimagnetic", "kind_of_order_is_decided_in_this_method": false}, "notes_on_the_results": {"notes": ["The zone's boundary is listed only where a wave doubles the cell. The softest mode there has 36% of its kinetic energy on F, 23% on Ag, 22% on Zn and 18% on Ni.", "The spectrum has no gap wider than 6 cm⁻¹.", "The remaining notes are on the crystal's structure and ground state.", "The crystal's relaxation began in space group P-31c with 18 atoms in the primitive cell, and didn't keep that symmetry.", "The magnetic order is undecided, since the lowest states are too close to rank with confidence.", "The gap depends on the order: in r²SCAN+U and on the same k-points, another state, with opposed spins and no net moment, has a gap that is 0.15 eV wider.", "The crystal has moments on Ag, which has no U, and in our tests on such compounds the gap in r²SCAN+U was typically a third of HSE06's."]}, "run_times": {"this_property": ["r²SCAN+U single point, 300 runs (spin-polarised): from 28 s (18 atoms, 256 k-points) to 16 min (72 atoms, 64 k-points) on 16 vCPUs, summing to 29 h.", "PBEsol+U single point, 2 runs (36 atoms, 24 k-points, spin-polarised): 27 to 34 s each on 4 vCPUs (AMD EPYC).", "PBEsol+U single point, 3 runs (spin-polarised): from 13 s (18 atoms, 160 k-points) to 44 s (36 atoms, 96 k-points) on 16 vCPUs (AMD EPYC), summing to 88 s.", "PBEsol+U search for the lowest filling of the orbitals (36 atoms, 6 k-points, spin-polarised, light settings): 36 s on 4 vCPUs (AMD EPYC).", "PBEsol+U relaxation (36 atoms, 54 k-points, spin-polarised, 6 steps): 51 s on 16 vCPUs (AMD EPYC).", "PBEsol+U single point with band energies, 3 runs (18 atoms, 160 k-points, spin-polarised): from 17 s (bands at 30 k-points) to 34 s (bands at 181 k-points) on 16 vCPUs (AMD EPYC), summing to 73 s.", "PBEsol+U DFPT permittivity and Born charges with their ground state (18 atoms, 96 k-points, further k-points of its own for the field's response, spin-polarised): 1.8 min on 16 vCPUs (Intel Xeon).", "phonopy, phonon spectrum and thermal properties from given force constants (18 atoms): 12 s on 4 vCPUs (AMD EPYC).", "phonopy, phonon density of states from given force constants (18 atoms): 6 s on 4 vCPUs (AMD EPYC).", "phonopy, phonon dispersion from given force constants (18 atoms): 3 s on 4 vCPUs (AMD EPYC).", "Together these used 461 vCPU-hours."]}}